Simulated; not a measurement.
{"formula": "CsCeIn2Br6", "space_group": "R3", "property": "magnetic ordering temperature, exchange couplings and magnons", "method": {"name": "r²SCAN+U (U = 1 eV on Ce) fit to collinear orders' energies, with a classical Monte Carlo", "program": "The DFT code and UppASD 6.0.2", "known_error": "Our tests had too few crystals with such spins to give its error."}, "notes": ["These values belong to the calculated collinear order, which may well not be the real one, and another order would have others.", "The couplings are from the energies of collinear orders, with the relaxed crystal held. 10 runs were made, in cells of up to 40 atoms. The k-meshes have 6 to 16 points.", "The remaining notes are on the crystal's structure and ground state.", "In our tests on UO₂, CeO₂ and CeF₃, the gap in r²SCAN+U was about 1 to 3 eV too narrow (against the measured gaps in Chen and Kaltsoyannis, J. Phys. Chem. C 126, 11426, 2022; Lukens et al., Chemical Science, 2023; and Itoh et al., Journal of Luminescence, 2009).", "r²SCAN+U can choose the wrong magnetic order, or give one to a crystal that really has none."], "caution": "The crystal's structure or ground state is in some doubt; see the notes after the results.", "structure": {"cell": {"a": 8.35, "c": 21.198}, "sites": [["Cs", "3a", 0, 0, 0], ["Ce", "3a", 0, 0, 0.4792], ["In", "3a", 0, 0, 0.2779], ["In", "3a", 0, 0, 0.7931], ["Br", "9b", 0.0319, 0.3124, 0.5504], ["Br", "9b", 0.0463, 0.7576, 0.3878]], "relaxed_in": "r²SCAN+U (U = 1 eV on Ce)", "starting_structure": "a calculated one from the Alexandria database"}, "values": {"curie_temperature_K": null}, "ground_state": {"method": "r²SCAN+U", "program": "dft", "energy_above_hull_meV_per_atom": 49, "magnetic_order": "ferromagnetic", "kind_of_order_is_decided_in_this_method": false}, "notes_on_the_results": {"notes": ["Because of the f moments of Ce, none of the figures below is given as a value.", "They are fitted to E = −Σ J e·e over pairs of unit vectors, so a positive J favours parallel spins. There are 2 couplings, out to 8.6 Å, which take in those of longer bonds. Of the couplings, 1 is too small to tell from none, and taken as none. The fit misses the energies by 0.00 meV per spin, where those energies span 0.01 meV per spin. The spins are Ce 1.0 μB, by the orders' net moments. Spin–orbit coupling is left out, and the functional describes the f moments of Ce badly, so what follows may be far from the truth.", "No coupling reaches 0.01 meV, so its spins are as good as free, and there are no values.", "The remaining notes are on the crystal's structure and ground state.", "The magnetic order is undecided, since the lowest states are too close to rank with confidence. The spins lie 8.3 Å or more apart and hardly couple, so they would be paramagnetic at all but the lowest temperatures."]}, "run_times": {"this_property": ["r²SCAN+U single point, 8 runs (spin-polarised): from 19 s (20 atoms, 12 k-points) to 2.2 min (40 atoms, 6 k-points) on 16 vCPUs, summing to 8.7 min.", "r²SCAN+U single point, 2 runs (20 atoms, 16 k-points, spin-polarised): 37 to 54 s each on 4 vCPUs (AMD EPYC).", "Together these used 2.4 vCPU-hours."]}}